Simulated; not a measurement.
{"formula": "Ag3PdBr8", "space_group": "R-3m", "property": "magnetic ordering temperature, exchange couplings and magnons", "method": {"name": "r²SCAN linear response, with a classical Monte Carlo", "program": "The DFT code and UppASD 6.0.2"}, "notes": ["These values belong to the calculated collinear order, which may well not be the real one, and another order would have others.", "The spins are turned slightly, with all the electrons free to relax, and the energy is mapped on E = −Σ J e·e over pairs of unit vectors, so a positive J favours parallel spins.", "The Curie–Weiss temperature is much rougher than an ordering temperature, and can have the wrong sign where couplings compete.", "A coupling's neighbours are the number of such pairs that an atom of its first site has, on average.", "An element's sites are numbered as they come in the structure.", "The remaining notes are on the crystal's structure and ground state.", "Without a U, r²SCAN+rVV10 can turn an insulating oxide or halide with moments into a metal.", "r²SCAN+rVV10 can give a metal moments that are too large, or that the real one lacks, and can choose the wrong order."], "caution": "Some of these results are doubtful; see the notes after them.", "structure": {"cell": {"a": 7.946, "c": 17.675}, "sites": [["Ag", "9d", 0.5, 0, 0.5], ["Pd", "3b", 0, 0, 0.5], ["Br", "6c", 0, 0, 0.2427], ["Br", "18h", 0.147, 0.853, 0.5849]], "relaxed_in": "r²SCAN+rVV10", "starting_structure": "a calculated one from the Alexandria database"}, "values": {"curie_temperature_K": 106, "mean_field_temperature_K": 254, "curie_weiss_temperature_K": 214, "model_keeps_the_order": true, "magnon_bandwidth_meV": 925, "mean_spins_with_what_they_induce_μB": {"Ag": 0.23, "Pd": 0.26, "Br1": 0.3}, "chief_couplings": [{"pair": "Ag–Br1", "distance_Å": 2.66, "neighbours": 2, "J_meV": 25.4}, {"pair": "Ag–Br1", "distance_Å": 6.04, "neighbours": 4, "J_meV": 0.7}, {"pair": "Ag–Br1", "distance_Å": 6.22, "neighbours": 4, "J_meV": -1.0}, {"pair": "Ag–Ag", "distance_Å": 3.97, "neighbours": 4, "J_meV": -5.1}, {"pair": "Ag–Pd", "distance_Å": 3.97, "neighbours": 2, "J_meV": 0.04}, {"pair": "Pd–Br1", "distance_Å": 4.78, "neighbours": 6, "J_meV": 0.49}, {"pair": "Br1–Br1", "distance_Å": 5.32, "neighbours": 3, "J_meV": 6.5}, {"pair": "Pd–Pd", "distance_Å": 7.47, "neighbours": 6, "J_meV": 1.3}]}, "ground_state": {"method": "r²SCAN+rVV10", "program": "dft", "energy_above_hull_meV_per_atom": 43, "magnetic_order": "ferromagnetic", "kind_of_order_is_decided_in_this_method": false}, "notes_on_the_results": {"notes": ["No d or f shell in it has a moment of over 0.25 μB, so the model takes the atoms with the largest moments for its spins. Such moments needn't act as rigid spins, so its temperatures may be far off.", "An oxide or a halide without a gap is often a false metal, whose couplings can be far from the real crystal's.", "In this calculation it is a metal. Divalent silver is like divalent copper, for which KCuF₃ came out over four times too warm, and it has hardly been tested here.", "All of one atom's couplings add up to: Ag +33.6, Pd +10.6, Br1 +96.3 meV. The model fades them out between 12 and 24 Å, and each sum is of the faded ones, though the chief couplings are given whole.", "In the model this order is stable against every small turn, so no spiral, canting or other order lies lower.", "Moments this small change their size as they turn, which the model leaves out, so the temperatures may be wrong by a factor of two or more.", "The magnons are from linear spin-wave theory without anisotropy, and the stiffness D of ħω = Dq² is 413 meV Å², the geometric mean of three principal values that run from 310 to 480. That is an exchange stiffness A of 0.80 pJ/m. But the long waves depend too much on distant couplings for that to be given as a value. The higher magnons would be broadened by the electrons' spin flips. The model holds these small moments at a fixed size, so its magnons may be far off.", "The response is on a k-mesh of 294 points, with a smearing of 0.1 eV.", "A metal's distant couplings converge slowly. In our test on 142 metals of up to 16 atoms, by the force theorem, a k-mesh 1.5 times as fine, with the couplings faded out by 36 Å, changed the mean-field temperature by a median 1%. It changed those stiffnesses and magnon speeds that we would give as values by a median 3%, and one in ten by over 14%, and it reversed the order's stability against small turns in 9 of the metals.", "The remaining notes are on the crystal's structure and ground state.", "The crystal's relaxation began in space group C2/m with 12 atoms in the primitive cell, and ended within 0.03 Å of the higher symmetry of space group R-3m.", "The magnetic order is undecided, since a rougher run with opposed spins, which are slight within the atomic spheres, ended near or below parallel spins and wasn't followed up."]}, "run_times": {"this_property": ["r²SCAN single point (12 atoms, 48 k-points, spin-polarised, light settings): 28 s on 4 vCPUs (Intel Xeon).", "r²SCAN single point with exchange couplings (12 atoms, 294 k-points, spin-polarised): 4.4 min on 16 vCPUs (Intel Xeon).", "UppASD, classical Heisenberg Monte Carlo temperature scan with the model's ground state and spin waves (6 spins and 3,188 couplings per cell, supercells of some thousands of spins): 11 min on 2 vCPUs (AMD EPYC).", "Together these used 94 vCPU-minutes."]}}